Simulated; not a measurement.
{"material": "amorphous SiO₂/largely crystalline HfO₂ with an oxide layer of 75% Sr and 25% Zr", "family": "dipole layers between amorphous silica and largely crystalline hafnia", "design": {"dopant": "Sr", "codopant": "Zr", "share": 25}, "added_cations_1e14_per_cm2": {"Sr": 5.44, "Zr": 1.81}, "method": "Learned potentials made this structure. NEP89 quenched the two films, and PET-MAD relaxed them, and then, with every mass set to 25 u, melted the middle of the stack at 5000 K, held it at 3200 K for 4.5 ps, cooled it to 1400 K in 9 ps and then to 100 K, and relaxed it. r²SCAN at 500 eV (PAW, Γ point, dipole correction) then relaxed it for up to 12 steps, towards 0.12 eV/Å. Atoms tagged 0 stayed where the potentials put them, and those tagged 2 moved as one body. The undoped stacks' and crystalline oxides' values were calculated beforehand in the DFT code, with the same PAW files. A threshold shift is the vacuum step of a blank, which is the same stack with a layer of HfO₂, less this stack's.", "check_against_measurements": "This method missed its check: for six elements, differences between mean shifts were 0.32 V off, where 0.25 was allowed and predicting no change gives 0.44. That supports a large change's direction, and not its size. The other quantities are unchecked. Measured with Sr alone, in other stacks: the most negative of five caps of unknown dose (Kirsch et al., Applied Physics Letters, 2008), whose shifts were 0.25 to 0.6 V in size (Sivasubramani et al., VLSI Symposium 2007). No measured shift was compared for Zr.", "limits": "There is no silicon channel, gate metal or fixed charge, and the layer was put at the interface by hand. The potentials have no explicit long-range electrostatics. PET-MAD's energies favour large dipoles more than r²SCAN's do, so it probably exaggerates differences between layers. The slab's free faces can set its gap. The melt's height is fixed by an assumed volume for each oxide, which the added thickness mostly repeats.", "note": "This is one small glass. Its step scatters from glass to glass by 0.6 to 1.2 V, depending on the layer, so only the mean of many is a prediction. A state's shares are as the DFT code divides it among the atoms, and another division would give other shares.", "zero_of_the_shifts": "The blank only adds HfO₂ to HfO₂, which should shift nothing, yet its vacuum step lies 0.26 ± 0.05 V from that of the stack with no layer, for an unknown cause. So the zero of these shifts is unsure by about that much, and those from the blank were mostly more negative than the measured ones.", "threshold_shift_of_all_cells_V": {"mean": -1.057, "standard_error": 0.075, "cells": 128, "mean_from_the_stack_with_no_layer": -0.793}, "r2SCAN": {"vacuum_step_hafnia_less_silica_eV": 0.822, "slab_gap_eV": 3.461, "highest_filled_state_shares": {"O": 0.95, "Si": 0.0, "Hf": 0.05, "Sr": 0.0, "Zr": 0.0}, "lowest_empty_state_shares": {"O": 0.69, "Si": 0.27, "Hf": 0.01, "Sr": 0.03, "Zr": 0.01}, "threshold_shift_V": -2.676, "largest_force_left_eV_per_angstrom": 0.146, "dopants": {"Sr": {"effective_coordination_number": 4.95, "oxygen_bond_angstrom": 2.502, "share_of_its_oxygens_on_Si": 0.52, "share_of_its_oxygens_on_Hf": 0.52}, "Zr": {"effective_coordination_number": 4.86, "oxygen_bond_angstrom": 2.049, "share_of_its_oxygens_on_Si": 0.36, "share_of_its_oxygens_on_Hf": 0.55}}, "Si_O_Si_bridges": 42, "oxygens_on_one_Si": 12, "O_O_bonds": 0}, "structure_from_the_learned_potentials": {"cell_angstrom": [10.5, 10.5, 29.0], "elements": "O O O O O O O O O O Si O O Si O Si O Si Si Si O O Si O Si Si O O O O O O O O O Si Si Si Si O O O O Si Si Si Si O O O O O O Si O Si Si Si O Si Si O O O Si O O O O O O O Hf O O Hf O O O Hf Hf O Hf O Hf Hf Hf Hf O Hf O O Hf O O O Hf Hf Hf O O O O O O O O O O O O Hf Hf O Hf Hf O O O Hf O O Hf O O O O O Hf O O O O O O Hf O O Hf O O O O Hf O Sr Sr O O O Sr O Sr O O O O Zr Zr O Sr Sr", "tags": "000000101001100110010111001110000001011111110011010100101011101010111111111211222211112211212122112222211112221211221211111121212122122122112222111111111111111111", "positions_angstrom": [[5.554, 1.892, 6.187], [6.562, 4.452, 5.679], [10.26, 9.547, 7.624], [0.335, 1.472, 8.743], [4.855, 10.169, 7.552], [3.696, 0.195, 5.211], [8.368, 2.884, 12.245], [0.95, 10.071, 5.298], [6.663, 6.236, 14.814], [6.982, 8.707, 7.652], [5.445, 3.518, 6.481], [4.907, 9.79, 19.557], [5.852, 3.455, 11.659], [2.313, 3.588, 6.115], [0.058, 5.784, 7.89], [5.14, 4.886, 11.238], [6.422, 10.462, 17.649], [0.138, 5.9, 6.276], [1.889, 1.726, 8.347], [6.561, 7.8, 14.481], [4.656, 7.613, 8.457], [2.128, 6.81, 9.2], [6.595, 1.209, 16.593], [7.757, 3.616, 9.736], [2.177, 0.62, 5.671], [10.296, 10.442, 8.953], [4.055, 7.441, 11.005], [3.105, 9.282, 9.561], [10.222, 10.12, 13.616], [8.821, 9.131, 5.594], [3.919, 3.954, 6.023], [5.776, 3.847, 8.071], [0.394, 7.495, 5.926], [2.238, 0.575, 7.279], [6.264, 9.827, 5.411], [7.511, 10.244, 10.502], [7.304, 8.705, 6.039], [2.303, 10.366, 10.432], [0.76, 5.893, 9.342], [9.859, 5.38, 13.149], [8.758, 10.49, 9.484], [6.084, 5.528, 10.066], [1.197, 4.44, 9.965], [2.127, 4.467, 11.317], [7.601, 5.665, 6.121], [6.919, 4.729, 8.875], [9.15, 9.016, 13.082], [3.202, 7.791, 13.506], [7.612, 5.646, 7.744], [3.65, 4.516, 10.733], [9.173, 5.46, 5.675], [10.342, 7.906, 12.651], [2.057, 3.175, 7.662], [10.387, 9.056, 6.082], [0.72, 9.957, 10.199], [5.102, 0.3, 6.067], [4.433, 7.345, 12.574], [5.566, 8.991, 8.417], [1.942, 3.227, 12.304], [3.43, 7.698, 9.554], [7.299, 2.796, 11.101], [7.103, 7.134, 5.584], [5.767, 8.135, 13.061], [1.957, 2.213, 5.249], [0.063, 6.348, 12.121], [1.336, 4.87, 5.765], [6.214, 9.445, 9.884], [8.224, 9.56, 11.827], [1.67, 5.856, 12.108], [10.237, 6.465, 10.49], [2.652, 1.342, 9.749], [6.9, 1.225, 10.834], [5.061, 3.431, 18.867], [5.731, 8.508, 15.706], [8.406, 7.142, 20.216], [1.431, 7.239, 22.257], [1.532, 9.826, 19.456], [2.146, 5.095, 17.58], [8.431, 5.873, 23.733], [10.182, 4.574, 23.361], [4.934, 1.99, 22.26], [4.934, 5.87, 23.729], [10.077, 6.309, 19.467], [8.245, 1.874, 20.08], [3.295, 1.632, 16.098], [10.264, 0.456, 19.499], [6.68, 9.823, 23.359], [6.684, 4.577, 23.36], [8.954, 3.464, 16.569], [6.82, 0.388, 19.724], [6.68, 8.35, 21.967], [0.023, 10.302, 17.329], [1.43, 1.988, 22.261], [3.34, 7.614, 17.799], [1.43, 8.679, 23.782], [8.429, 0.621, 23.736], [4.985, 8.86, 17.667], [1.591, 3.392, 18.492], [10.179, 9.824, 23.36], [3.182, 3.1, 21.975], [10.182, 3.1, 21.973], [8.428, 8.68, 23.779], [4.935, 3.43, 23.786], [1.555, 1.832, 20.035], [10.474, 7.59, 17.977], [5.315, 1.318, 15.628], [4.883, 6.905, 20.167], [4.928, 0.621, 23.732], [10.182, 8.35, 21.97], [3.181, 8.351, 21.97], [8.11, 8.461, 14.237], [8.431, 7.238, 22.254], [3.215, 6.09, 19.347], [10.27, 2.525, 14.461], [4.93, 7.238, 22.255], [3.182, 4.574, 23.362], [1.491, 6.868, 20.075], [1.432, 5.869, 23.73], [10.058, 2.063, 18.326], [6.718, 6.191, 19.484], [6.501, 7.733, 18.184], [1.441, 2.465, 16.624], [1.499, 8.814, 17.571], [10.429, 4.327, 19.264], [8.432, 3.431, 23.786], [3.243, 10.237, 17.443], [10.179, 5.821, 21.774], [6.793, 4.131, 19.619], [8.432, 1.988, 22.261], [5.056, 1.784, 20.143], [1.431, 3.428, 23.789], [3.174, 0.572, 21.775], [5.045, 5.296, 18.102], [3.181, 5.823, 21.775], [10.177, 0.572, 21.776], [3.25, 0.53, 19.522], [4.931, 8.678, 23.783], [6.678, 0.572, 21.775], [8.535, 3.545, 18.55], [8.529, 9.903, 19.392], [1.428, 0.62, 23.734], [6.683, 5.822, 21.772], [6.684, 3.101, 21.972], [3.18, 9.826, 23.36], [3.56, 2.148, 18.084], [10.453, 1.745, 12.286], [8.465, 8.75, 17.115], [3.525, 3.302, 15.007], [1.423, 8.486, 15.581], [3.258, 4.099, 19.639], [8.159, 4.238, 14.334], [8.417, 5.561, 18.316], [3.933, 1.91, 12.9], [2.531, 10.436, 12.002], [6.615, 2.479, 17.661], [2.598, 0.456, 14.597], [8.025, 0.914, 15.91], [9.947, 1.694, 16.211], [1.782, 9.299, 13.888], [4.905, 5.742, 12.609], [1.291, 4.284, 14.793], [4.342, 5.794, 15.932]]}, "structure_after_r2SCAN": {"cell_angstrom": [10.5, 10.5, 29.0], "elements": "O O O O O O O O O O Si O O Si O Si O Si Si Si O O Si O Si Si O O O O O O O O O Si Si Si Si O O O O Si Si Si Si O O O O O O Si O Si Si Si O Si Si O O O Si O O O O O O O Hf O O Hf O O O Hf Hf O Hf O Hf Hf Hf Hf O Hf O O Hf O O O Hf Hf Hf O O O O O O O O O O O O Hf Hf O Hf Hf O O O Hf O O Hf O O O O O Hf O O O O O O Hf O O Hf O O O O Hf O Sr Sr O O O Sr O Sr O O O O Zr Zr O Sr Sr", "tags": "000000101001100110010111001110000001011111110011010100101011101010111111111211222211112211212122112222211112221211221211111121212122122122112222111111111111111111", "positions_angstrom": [[5.554, 1.892, 6.187], [6.562, 4.452, 5.679], [10.26, 9.547, 7.624], [0.335, 1.472, 8.743], [4.855, 10.169, 7.552], [3.696, 0.195, 5.211], [8.381, 2.892, 12.228], [0.95, 10.071, 5.298], [6.81, 6.381, 14.677], [6.982, 8.707, 7.652], [5.445, 3.518, 6.481], [5.409, 10.216, 19.411], [5.885, 3.497, 11.573], [2.313, 3.588, 6.115], [0.058, 5.784, 7.89], [5.195, 4.94, 11.194], [6.828, 10.561, 17.396], [0.138, 5.9, 6.276], [1.889, 1.726, 8.347], [6.7, 7.949, 14.396], [4.656, 7.613, 8.457], [2.14, 6.817, 9.16], [7.047, 1.358, 16.446], [7.784, 3.621, 9.702], [2.177, 0.62, 5.671], [10.296, 10.442, 8.953], [4.059, 7.538, 10.986], [3.077, 9.282, 9.434], [10.44, 10.131, 13.472], [8.821, 9.131, 5.594], [3.919, 3.954, 6.023], [5.776, 3.847, 8.071], [0.394, 7.495, 5.926], [2.238, 0.575, 7.279], [6.264, 9.827, 5.411], [7.532, 10.274, 10.478], [7.304, 8.705, 6.039], [2.325, 10.343, 10.367], [0.782, 5.898, 9.318], [9.939, 5.319, 13.045], [8.748, 10.522, 9.421], [6.138, 5.588, 10.03], [1.245, 4.444, 9.886], [2.192, 4.498, 11.22], [7.601, 5.665, 6.121], [6.919, 4.729, 8.875], [9.291, 9.081, 13.0], [3.366, 7.783, 13.52], [7.612, 5.646, 7.744], [3.716, 4.613, 10.642], [9.173, 5.46, 5.675], [10.329, 7.873, 12.56], [2.057, 3.175, 7.662], [10.387, 9.056, 6.082], [0.731, 9.957, 10.184], [5.102, 0.3, 6.067], [4.566, 7.418, 12.519], [5.566, 8.991, 8.417], [2.04, 3.22, 12.137], [3.427, 7.708, 9.531], [7.329, 2.811, 11.074], [7.103, 7.134, 5.584], [5.906, 8.231, 12.938], [1.957, 2.213, 5.249], [0.095, 6.341, 12.054], [1.336, 4.87, 5.765], [6.226, 9.468, 9.871], [8.322, 9.64, 11.77], [1.721, 5.883, 12.007], [10.244, 6.456, 10.433], [2.674, 1.337, 9.722], [6.901, 1.25, 10.794], [5.462, 3.776, 18.566], [5.821, 8.648, 15.574], [8.886, 7.535, 19.968], [1.936, 7.679, 22.008], [1.976, 10.199, 19.344], [2.557, 5.239, 17.049], [8.936, 6.314, 23.484], [10.686, 5.014, 23.113], [5.438, 2.43, 22.011], [5.438, 6.311, 23.48], [10.56, 6.637, 19.297], [8.821, 2.311, 19.892], [3.717, 1.787, 15.862], [10.712, 0.846, 19.342], [7.184, 10.263, 23.11], [7.189, 5.018, 23.111], [9.26, 3.658, 16.386], [7.258, 0.902, 19.423], [7.185, 8.79, 21.718], [0.471, 10.605, 17.199], [1.935, 2.428, 22.012], [3.698, 7.88, 17.678], [1.935, 9.119, 23.533], [8.934, 1.061, 23.488], [5.424, 9.039, 17.681], [2.047, 3.686, 18.172], [10.684, 10.265, 23.111], [3.687, 3.54, 21.727], [10.686, 3.54, 21.725], [8.933, 9.12, 23.53], [5.44, 3.87, 23.537], [2.055, 2.215, 19.798], [10.889, 7.91, 17.82], [5.802, 1.71, 15.516], [5.385, 7.403, 19.878], [5.433, 1.061, 23.483], [10.686, 8.79, 21.721], [3.686, 8.791, 21.721], [8.239, 8.628, 14.18], [8.936, 7.678, 22.006], [3.736, 6.443, 19.25], [10.65, 2.558, 14.305], [5.435, 7.679, 22.006], [3.687, 5.014, 23.113], [1.985, 7.276, 19.824], [1.937, 6.31, 23.481], [10.584, 2.429, 18.123], [7.237, 6.517, 19.254], [7.038, 7.963, 17.894], [1.884, 2.589, 16.386], [1.936, 9.111, 17.54], [10.956, 4.686, 19.004], [8.937, 3.871, 23.538], [3.696, 10.495, 17.324], [10.683, 6.262, 21.525], [7.214, 4.461, 19.296], [8.936, 2.428, 22.013], [5.473, 2.234, 19.922], [1.935, 3.868, 23.54], [3.678, 1.012, 21.526], [5.418, 5.672, 17.898], [3.686, 6.263, 21.527], [10.682, 1.012, 21.528], [3.707, 0.91, 19.328], [5.436, 9.119, 23.534], [7.183, 1.013, 21.527], [9.046, 3.875, 18.365], [8.946, 10.368, 19.151], [1.933, 1.06, 23.485], [7.188, 6.262, 21.523], [7.189, 3.541, 21.724], [3.684, 10.266, 23.111], [4.029, 2.472, 17.804], [10.509, 1.819, 12.188], [8.939, 9.054, 16.934], [3.807, 3.279, 14.572], [1.743, 8.694, 15.56], [3.67, 4.454, 19.353], [8.2, 4.347, 14.293], [8.922, 5.882, 18.138], [4.054, 1.904, 12.613], [2.662, 10.371, 11.903], [7.138, 2.455, 17.712], [3.042, 0.481, 14.44], [8.46, 1.052, 15.739], [10.344, 1.878, 16.093], [2.039, 9.408, 13.845], [5.016, 5.819, 12.536], [1.621, 4.374, 14.592], [4.411, 6.258, 15.798]]}, "run_times": ["melt and quench of 2 cells with the learned potential PET-MAD, 64 runs (162 atoms): 3,407 to 6,170 s each on 4 vCPUs (AMD EPYC).", "r²SCAN relaxation, 128 runs (162 atoms): 111 to 1,262 s each on 16 vCPUs (AMD EPYC, Intel Xeon).", "HSE06 single point, 4 runs (162 atoms): 439 to 702 s each on 16 vCPUs (AMD EPYC)."]}